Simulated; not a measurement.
{"formula": "NiRuRh2", "space_group": "Pmmm", "property": "plasma frequency and Fermi velocity", "method": {"name": "r²SCAN", "program": "The DFT code and BoltzTraP2 26.3.1", "known_error": "In our tests on 28 metals, its plasma frequencies missed the measured ones by 13% in the median and were mostly too high, most of all in the magnets Fe and FeSn, at 1.7 and 2.6 times the measured."}, "notes": ["BoltzTraP2 interpolated the bands from 6084 irreducible k-points. The sums over the Fermi surface are at 300 K, without spin–orbit coupling. The plasma frequency is Drude's, unscreened. All electrons are taken to have one mean free path λ, which isn't calculated. Correlations that make electrons heavier are left out.", "These are the figures of the magnetic order that is given, and can change much with that order.", "The remaining notes are on the crystal's structure and ground state.", "r²SCAN can give a metal moments that are too large, or that the real one lacks, and can choose the wrong order."], "values": {"plasma_frequency_eV": 5.94, "rms_fermi_velocity_1e5_m_per_s": 4.14, "resistivity_times_mean_free_path_1e-16_ohm_m2": 6.28, "lowest_plasma_frequency_eV": 5.03, "highest_plasma_frequency_eV": 6.87, "resistivity_times_mean_free_path_along_best_axis_1e-16_ohm_m2": 4.62, "resistivity_times_mean_free_path_along_worst_axis_1e-16_ohm_m2": 8.36}, "structure": {"cell": {"a": 2.663, "b": 3.703, "c": 5.248}, "sites": [["Ni", "1a", 0, 0, 0], ["Ru", "1c", 0, 0, 0.5], ["Rh", "2t", 0.5, 0.5, 0.2462]], "relaxed_in": "r²SCAN", "starting_structure": "a calculated one from the Alexandria database"}, "ground_state": {"method": "r²SCAN", "program": "dft", "energy_above_hull_meV_per_atom": 48, "magnetic_order": "antiferromagnetic"}, "notes_on_the_results": {"notes": ["The plasma frequency is 6.87 eV along a, 5.79 along c and 5.03 along b, with a root mean square of 5.94. On their own k-mesh, these sums have 1.02 states per eV and atom at the Fermi level.", "The resistivity times λ is 4.62 × 10⁻¹⁶ Ω m² along a, 7.05 along c and 8.36 along b, with a harmonic mean of 6.28."]}, "run_times": {"this_property": ["r²SCAN single point with band energies, 25 runs (8 atoms, 2,090 k-points, spin-polarised): from 27 s (bands at 450 k-points) to 53 s (bands at 507 k-points) on 16 vCPUs, summing to 18 min.", "BoltzTraP2, band interpolation and Boltzmann transport, 4 runs (8 atoms, 28 bands): from 15 s (140 irreducible k-points) to 60 s (2,250 irreducible k-points) on 4 vCPUs (AMD EPYC), summing to 1.9 min.", "BoltzTraP2, band interpolation and Boltzmann transport (8 atoms, 28 bands, 6,084 irreducible k-points): 6.3 min on 32 vCPUs (AMD EPYC).", "Together these used 8.2 vCPU-hours."]}}